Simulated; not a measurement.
{"formula": "Tl2PbUBr8", "space_group": "P-1", "property": "orbital make-up of the electronic states", "method": {"name": "r²SCAN+U (U = 1 eV on uranium), with Löwdin's projections of the states", "program": "dft", "known_error": "We haven't tested it with a U on an f shell, and without a U another choice of orbitals often changes a share by 10 to 60% of itself, and typically moves a centre by 0.1 eV, or by 0.3 for an early metal's d and 0.7 for a metal's p."}, "notes": ["The DFT code projects the states on free atoms' orbitals, made orthogonal by Löwdin's method, and our own script averages over energy, so counts and shares are approximate.", "A shell's centre is the mean energy of the middle 80% of its filled states, over all its element's atoms, and its marks are the means around their 10% and 90% points. Its count includes its share of the bonds, so a formally empty shell has one too.", "Energies are from the valence-band top, and states are counted down to −12 eV, or −17 for Tl 6s, Tl 6p, Pb 6s, Pb 6p, U 6d and Br 4p. A shell may have gaps between its marks, so its centre is a mean and needn't be a level. Weight in a distant band can pull a mark far out, and the centre too.", "The U lowers the filled states of the shell that it acts on and raises the empty ones, so these figures depend on its size.", "In reality the 5f states of U are much changed by spin–orbit coupling and by correlation, which are left out, so their figures are only a rough guide.", "The shares of the highest filled and the lowest empty state are means over any states that are degenerate with them. Those within 0.3 eV can differ, since a flatter band nearby can outweigh that state.", "The rest of the states lies in shells that aren't named, such as most elements' outer s, or in no orbital, as between the atoms. Most metals' empty p shells aren't projected on, so their neighbours' counts and shares take in part of that weight.", "The d shell of U is wide enough to take in part of the neighbours' states, so its weight in the filled states can be too high.", "These states are calculated without spin–orbit coupling, which would split Br 4p, Pb 6p and Tl 6p.", "The remaining notes are on the crystal's structure and ground state.", "The ground state's moments on uranium are the spins alone, without the orbital moments that spin–orbit coupling brings. The real moments on uranium, and their order, may be quite different, or they may vanish.", "Without spin–orbit coupling, the gap in r²SCAN+U of a compound of Pb, Bi or Po can be far wider than the real one, as it is in PbTe and Bi₂Te₃.", "With spin–orbit coupling a gap in r²SCAN+U is usually too narrow, so it needn't be nearer the real one than the gap without.", "r²SCAN+U can choose the wrong magnetic order, or give one to a crystal that really has none."], "caution": "The crystal's structure or ground state is in some doubt; see the notes after the results.", "structure": {"cell": {"a": 7.307, "b": 8.011, "c": 8.897, "alpha": 74.88, "beta": 72.97, "gamma": 73.8}, "sites": [["Tl", "2i", 0.4348, 0.3752, 0.2764], ["Pb", "1a", 0, 0, 0], ["U", "1b", 0, 0, 0.5], ["Br", "2i", 0.1721, 0.6458, 0.5557], ["Br", "2i", 0.2118, 0.6257, 0.0236], ["Br", "2i", 0.2497, 0.0742, 0.6535], ["Br", "2i", 0.2632, 0.0489, 0.1957]], "relaxed_in": "r²SCAN+U (U = 1 eV on uranium)", "starting_structure": "a calculated one from the Alexandria database"}, "values": {"filled_shells": {"Tl 6s": {"electrons_per_atom": 2.0, "centre_eV": -3.4, "lower_mark_eV": -4.3, "upper_mark_eV": -0.3}, "Tl 6p": {"electrons_per_atom": 0.8, "centre_eV": null, "lower_mark_eV": null, "upper_mark_eV": -0.5}, "Pb 6s": {"electrons_per_atom": 2.0, "centre_eV": -6.6, "lower_mark_eV": -7.6, "upper_mark_eV": -0.9}, "Pb 6p": {"electrons_per_atom": 1.3, "centre_eV": null, "lower_mark_eV": null, "upper_mark_eV": -1.5}, "U 6d": {"electrons_per_atom": 2.2, "centre_eV": null, "lower_mark_eV": null, "upper_mark_eV": -1.8}, "U 5f": {"electrons_per_atom": 2.8, "centre_eV": -0.78, "lower_mark_eV": -1.9, "upper_mark_eV": -0.1}, "Br 4p": {"electrons_per_atom": 5.3, "centre_eV": -1.76, "lower_mark_eV": -3.1, "upper_mark_eV": -0.5}}, "shares_within_0.3_eV_of_the_valence_band_top_percent": {"Br 4p": 57, "U 5f": 27, "Tl 6s": 10, "Pb 6s": 3, "Tl 6p": 2, "U 6d": 1, "the rest": 1}, "shares_within_0.3_eV_of_the_conduction_band_bottom_percent": {"U 5f": 84, "Br 4p": 14, "the rest": 1}, "shares_of_the_highest_filled_state_percent": {"Br 4p": 61, "U 5f": 22, "Tl 6s": 10, "Pb 6s": 4, "Tl 6p": 1, "the rest": 1}, "shares_of_the_lowest_empty_state_percent": {"U 5f": 83, "Br 4p": 15, "the rest": 2}, "other_spins_edge_below_the_valence_band_top_eV": 0.05, "other_spins_edge_above_the_conduction_band_bottom_eV": 0.96, "top_and_bottom_have_opposite_spins": false}, "ground_state": {"method": "r²SCAN+U", "program": "dft", "energy_above_hull_meV_per_atom": 42, "magnetic_order": "ferromagnetic", "kind_of_order_is_decided_in_this_method": false}, "notes_on_the_results": {"notes": ["Part of Tl 6p lies far down, among the s bands, which pull its lower mark down to −13.7 eV, and can pull its centre too, which comes out at −3.64 eV, so neither is given as a value.", "Part of Pb 6p lies far down, among the s bands, which pull its lower mark down to −13.3 eV, and can pull its centre too, which comes out at −3.54 eV, so neither is given as a value.", "Part of U 6d lies far down, among the s bands, which pull its lower mark down to −14.2 eV, and can pull its centre too, which comes out at −4.26 eV, so neither is given as a value.", "The remaining notes are on the crystal's structure and ground state.", "The crystal's relaxation moved far from the starting structure.", "The crystal's relaxation began in space group P2/m with 12 atoms in the primitive cell, and didn't keep that symmetry.", "The magnetic order is undecided, since the lowest states are too close to rank with confidence.", "The electrons with a U may settle in several states, and this is the lowest that a search found in this cell. An order of f orbitals can distort a crystal far more here than it really does."]}, "run_times": {"this_property": ["r²SCAN+U single point with density of states (12 atoms, 48 k-points, 448-point k-mesh for the density of states, spin-polarised): 71 s on 16 vCPUs (AMD EPYC)."]}}